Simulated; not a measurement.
{"formula": "Sc5Ni2Ru", "space_group": "I4/mcm", "property": "relaxed structure and formation energy", "method": {"name": "r²SCAN", "program": "dft", "known_error": "On alloys and other crystals with few anions or none in our tests, it missed measured formation enthalpies by 0.05 eV per atom and volumes by 1.5% on average. Its competing phases and elements may have used any of our builds. Put on one zero, their energies agreed within 0.13 meV per atom in nine of ten, but about one magnetic run in fifty ended in another state."}, "notes": ["A learned potential took the relaxation's first steps, and DFT finished it. No distortion of lower symmetry was looked for, except any that an order of spins or orbitals brings, so the crystal may be unstable against one.", "The hull is built from a list of measured and predicted phases of these elements, in the same method. Most of those were relaxed by a learned potential and then loosely by DFT, which in a few left the potential's cell as it was.", "In our tests the cohesive energies of 22 transition metals missed by 0.4 eV per atom on average, and a compound carries its elements' errors in proportion.", "The states at the Fermi level are averaged over about 0.1 eV.", "A label such as Sc1 counts that element's sites, in the structure's order.", "The formation energy is relative to hcp Sc (ferromagnetic in r²SCAN, unlike the real metal; the moments lower that metal by about 40 meV per Sc atom), ferromagnetic fcc Ni and hcp Ru.", "Our list of phases has no other structure of this formula, so none was compared."], "values": {"formation_energy_eV_per_atom": -0.415, "energy_above_hull_meV_per_atom": 17, "cohesive_energy_eV_per_atom": 4.88, "band_gap_eV": 0.0, "states_at_fermi_level_per_eV_per_atom": 0.8, "unenhanced_sommerfeld_coefficient_mJ_per_K2_per_mol_of_atoms": 1.9, "density_g_per_cm3": 4.99, "volume_Å3_per_atom": 18.43, "magnetic_order": "none", "dimensions_of_bonding": 3, "is_polar": false, "nearest_neighbours_Å": {"Ni–Ni": 2.25, "Sc–Ni": 2.59, "Sc–Ru": 2.79}, "neighbours": {"Sc1": "4 Ni at 2.59 Å and 8 Sc at 3.16 Å", "Sc2": "3 Ni (1 at 2.77 and 2 at 2.85 Å), 2 Ru at 2.79 Å and 10 Sc at 3.14 to 3.65 Å", "Ni": "1 Ni at 2.25 Å and 8 Sc (2 at 2.59, 2 at 2.77 and 4 at 2.85 Å)", "Ru": "8 Sc at 2.79 Å"}, "lowest_mixture_of_other_formulas": [{"formula": "Sc2Ru", "space_group": "I4/mmm", "share_of_atoms": 0.375, "formation_energy_eV_per_atom": -0.506, "structure_is_from": "OQMD"}, {"formula": "Sc2Ni", "space_group": "Pnma", "share_of_atoms": 0.375, "formation_energy_eV_per_atom": -0.337, "structure_is_by_analogy": true}, {"formula": "ScNi", "space_group": "Pm-3m", "share_of_atoms": 0.25, "formation_energy_eV_per_atom": -0.466, "structure_is_from": "the Materials Project"}], "energy_above_that_mixture_meV_per_atom": 17}, "structure": {"cell": {"a": 6.515, "c": 13.891}, "sites": [["Sc", "4c", 0, 0, 0], ["Sc", "16l", 0.1764, 0.6764, 0.1479], ["Ni", "8h", 0.3777, 0.8777, 0], ["Ru", "4a", 0, 0, 0.25]], "relaxed_in": "r²SCAN", "before_relaxation": {"source": "a calculated one from the Alexandria database", "space_group": "I4/mcm", "cell": {"a": 6.58, "c": 13.784}, "sites": [["Sc", "4c", 0, 0, 0], ["Sc", "16l", 0.175, 0.675, 0.1478], ["Ni", "8h", 0.3758, 0.8758, 0], ["Ru", "4a", 0, 0, 0.25]]}}, "notes_on_the_results": {"notes": ["The relaxed crystal is itself among the listed phases, one from Alexandria.", "No lower state came from starting with parallel or opposed spins."]}, "run_times": {"relaxation_and_ground_state": ["The learned potential PET-OMat, first guess at the structure, which DFT may not use (16 atoms): 16 s on 4 vCPUs (AMD EPYC).", "r²SCAN single point, 13 runs (16 atoms): from 15 s (147 k-points, light settings) to 42 s (147 k-points, spin-polarised, light settings) on 4 vCPUs (AMD EPYC), summing to 6.6 min.", "r²SCAN single point, 7 runs: from 12 s (16 atoms, 392 k-points) to 62 s (16 atoms, 147 k-points, spin-polarised, light settings) on 16 vCPUs (AMD EPYC), summing to 3.3 min.", "r²SCAN relaxation (16 atoms, 147 k-points, 5 steps): 13 s on 16 vCPUs (AMD EPYC).", "r²SCAN single point with band energies (16 atoms, 147 k-points, bands at 90 k-points): 16 s on 16 vCPUs (AMD EPYC).", "Together these used 88 vCPU-minutes."]}}